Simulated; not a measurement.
{"property": "hyperfine couplings of a paramagnetic defect, as ESR and ENDOR would see them", "host": "polar orthorhombic HfO₂", "formula": "HfO2", "defect": "F on a site of O next to F on a site of O", "symbol": "F_O–F_O", "charge": -1, "spin_S": "1/2", "lies_on": "site 1 of O's 2 kinds (3 Hf at a mean 2.10 Å in the crystal) and site 2 of O's 2 kinds (4 Hf at a mean 2.18 Å in the crystal)", "method": "Every coupling is calculated by DFT, and not measured, in the plane-wave PAW program VASP 6.6.1 (a patched build), with the tensors as in Szász, Hornos, Marsman and Gali (Phys. Rev. B 88, 075202). Each is under its method's name: the screened hybrid HSE06; DD-PBE0, an unscreened hybrid with a share of 1/ε∞ = 0.212 of exact exchange (with ε∞ from r²SCAN in our DFT code); the meta-GGA r²SCAN; or the GGA PBEsol. With less exact exchange a trapped carrier tends to spread further. The cell has 144 sites, on r²SCAN's lattice from our DFT code, with the Γ point alone, a cutoff of 400 eV and the PAW files F, Hf_sv and O. The starting structure and the spin came from an earlier search over sites, shapes and spins, in r²SCAN and HSE06 in our DFT code. HSE06 relaxed it at that spin, aiming at forces under 0.05 eV/Å. Each method was then made self-consistent at that one structure and spin, from HSE06's orbitals. The contact term includes VASP's perturbative term for the core's polarisation at F and O, which VASP finds with a GGA's potential in every method. It leaves out the frozen core's polarisation at Hf. No quadrupole coupling is given for Hf, as the field gradient there depends too much on the PAW file or on spin–orbit coupling. The calculation is scalar-relativistic, with no spin–orbit coupling, and so has no g shift and no orbital term. It has no vibrations either. Nuclear spins, moments and abundances are from EasySpin's table, after Stone (IAEA INDC(NDS)-0658 and 0650).", "lab_check": "Couplings of a host's own d metal, or of a guest like it, with spin in its d shell are hardly checked, and may be as poor as those of other transition metals. For transition-metal guests' own nuclei, the method missed its check against 28 measured couplings: HSE06's median error in a coupling's size was 39%, with 8 within 30%. DD-PBE0's was 39%, r²SCAN's 51% and PBEsol's 48%. Even the 16 d³ and d⁵ ions of V to Fe, which have little orbital moment, were all too small in size in HSE06, by 30 to 57%. The 5 d⁷ and d⁸ ions of Co, Ni and Cu, whose orbital term is left out, were all too large, by 15 to 216%. For nuclei other than transition-metal guests' own, the method passed its check against 73 measured couplings of 45 centres: HSE06's median error in a coupling's size was 7%, with 65 within 30%. DD-PBE0's was 7%, r²SCAN's 10% and PBEsol's 19%. HSE06's median error in 16 measured quadrupole couplings' sizes was 8%, and 58 of 71 centres had the point group of their source's model. Signs weren't checked, and many of the measured values were read from abstracts or from others' tables. Another 8 measured centres have no finished calculation.", "known_error": "In tests in HSE06 on a few centres, the largest coupling of the atom with the most spin changed by up to 7% in a cell twice as large (5 centres, in SiC, AlN, Si₃N₄ and HfO₂), by up to 3% with a higher cutoff and finer grids (9 centres), and by under 1% when relaxed further (10). In the first two of those tests, weaker couplings changed by up to 11% and 6%. All of those were at the Γ point. For five more centres in smaller cells of InGaZnO₄, In₂O₃ and ZnO, three of them at a mean-value point, the higher cutoff and finer grids changed none by over 4%. In narrower gaps the spin reaches further, and the errors are larger: for Se⁺ in Si, in PBEsol, 512 sites on a mesh changed the nearest Si's coupling by about 20%, and a weaker one by over a factor of two. Each PAW file was tested on a few small radicals or free ions, against all-electron X2C in PySCF in the same functional, with the coupling's operator by our own code. Each isotope below has VASP's error in a for the worst test with s-like spin, and for the worst with pure p or d spin, whose a comes from polarisation alone, where there was such a test. Those errors are percentages of the all-electron HSE06 value, and a positive one lies on the side away from zero. With p or d spin, much of r²SCAN's and PBEsol's difference from HSE06 in a is this error in the core's treatment, so b and the atoms' spins compare the functionals more fairly. The field gradients weren't tested in that way. Quadrupole couplings of B, Zn, Ga, Ge and In may be somewhat off. Searching 61 defects again, with three times the random moves, found a lower state at 7 of their 183 stable charges (4%).", "definitions": "Couplings are for H = S·A·I, with the state's whole spin S, and include the sign of the isotope's magnetic moment. The isotropic part a is the contact term. The axial part b is half of the dipolar principal value of largest size, so an axial tensor has a + 2b along its axis and a − b across it. At g = 2, 28.0 MHz splits a line by 1 mT. Vzz is the electric field gradient's principal value of largest size, and η is |Vxx − Vyy|/|Vzz|. In the methods other than HSE06, b and Vzz are from the principal values whose axes lie nearest to HSE06's. An atom's spin is the net spin, in electrons, of all the space that is nearer to it than to any other atom, so a vacancy's is shared among its neighbours. The parts by angular momentum are those within its PAW sphere, which misses much of a diffuse orbital and can take in some of a neighbour's. Places are in Å from the defect's middle. They and the axes are in the Cartesian frame of the primitive cell below. A small v is a vacancy.", "notes": ["In the search this charge was never the lowest, at any Fermi level in the gap, so it would be seen only out of equilibrium, as after light or irradiation.", "Spin lies in the d shell of Hf. Except in high-spin d⁵ and octahedral d³, the missing orbital term can change its couplings by up to a factor of three, or even their sign.", "In the search for starts this host's cell held electrons even around isovalent Zr, so a weakly held electron may be partly the host's own."], "structure_in_HSE06": {"in_words": "One F lies between the sites, with 3 Hf at 2.19 to 2.35 Å, 1 F at 2.24 Å and 7 O at 2.40 to 2.79 Å. One F lies between the sites, with 3 Hf at 2.12 to 2.30 Å, 1 F at 2.24 Å and 4 O at 2.32 to 2.73 Å. A 3-fold site of O is empty, 1.05 Å from the F and 1.26 Å from the F. A 4-fold site of O is empty, 3.50 Å from the F and 1.95 Å from the F. The two empty sites are 2.82 Å apart. Those two atoms are 2.24 Å apart.", "atoms_as_element_x_y_z_spin": ["F 0.35 1.14 1.09 0.00", "F 0.12 -0.08 -0.78 0.02", "Hf -1.85 -0.93 -1.62 0.06", "Hf -1.61 -3.16 0.76 0.19", "Hf 0.54 -3.23 -1.59 0.20", "Hf 1.04 -0.94 0.92 0.18", "Hf -1.72 1.84 0.95 0.00", "Hf 0.67 1.82 -1.86 0.00", "O -1.09 0.83 -2.54 0.00", "O -0.60 2.95 -0.46 0.00", "Hf 0.61 1.77 3.34 0.00", "O -1.24 0.89 2.86 0.00", "O 1.50 0.00 2.87 0.01", "O 1.66 0.23 -2.62 0.00", "O -0.47 3.25 2.10 0.00", "O -0.37 -1.84 -2.91 0.02", "O 0.11 -4.23 0.17 0.03", "O -0.45 -1.83 2.10 0.04", "O -2.35 0.09 0.21 0.01", "O -3.22 -2.18 -0.43 0.03", "O 2.04 -2.24 -0.44 0.03", "O 2.69 0.14 0.10 0.01", "O 2.22 2.77 2.08 0.00", "O 2.00 2.75 -0.48 0.00"]}, "spin_on_all_atoms_by_element": {"HSE06": {"F": 0.02, "Hf": 0.69, "O": 0.29}, "DD-PBE0": {"F": 0.02, "Hf": 0.69, "O": 0.29}, "r²SCAN": {"F": 0.02, "Hf": 0.69, "O": 0.29}, "PBEsol": {"F": 0.02, "Hf": 0.69, "O": 0.29}}, "isotopes": {"¹⁹F": {"I": "1/2", "γ/2π_MHz/T": 40.078, "natural_abundance_percent": 100.0, "tests_on_radicals": {"with s-like spin": {"all_electron_a_in_HSE06_MHz": 999, "VASP's_error_percent": {"HSE06": -1, "r²SCAN": 7, "PBEsol": 0}}, "with pure p spin": {"all_electron_a_in_HSE06_MHz": 153, "VASP's_error_percent": {"HSE06": 32, "r²SCAN": 205, "PBEsol": 59}}, "VASP's_error_in_b_in_HSE06_percent": 1}}, "¹⁷⁷Hf": {"I": "7/2", "γ/2π_MHz/T": 1.728, "Q_barn": 3.37, "natural_abundance_percent": 18.6, "tests_on_radicals": {"with pure d spin": "none", "with s-like spin": {"all_electron_a_in_HSE06_MHz": 511, "VASP's_error_percent": {"HSE06": 10, "r²SCAN": 10, "PBEsol": 12}}, "VASP's_error_in_b_in_HSE06_percent": -7}}, "¹⁷O": {"I": "5/2", "γ/2π_MHz/T": -5.774, "Q_barn": -0.0256, "natural_abundance_percent": 0.038, "tests_on_radicals": {"with s-like spin": {"all_electron_a_in_HSE06_MHz": -275, "VASP's_error_percent": {"HSE06": 3, "r²SCAN": 15, "PBEsol": 6}}, "with pure p spin": {"all_electron_a_in_HSE06_MHz": -58.8, "VASP's_error_percent": {"HSE06": 5, "r²SCAN": 69, "PBEsol": 19}}, "VASP's_error_in_b_in_HSE06_percent": 2}}}, "about_the_shells": "No symmetry was imposed on the runs. The approximate point group has those of the crystal's operations that keep the nearby atoms within 0.07 Å (0.2 Å in a flexible network, if its bonds match), and the main spins and their couplings within 15%, in HSE06 or on a mesh if one was run. Spins and tensors are averaged over it, since the supercell and its k-point often have less symmetry than the defect. Where they split like nuclei by more than that, the group found is too low. A shell is the nuclei of one element that lie about as far from the defect's middle and whose principal values match within about 5% of the largest, by symmetry or by chance. Its values are their mean, and its place, neighbours and axis are those of one of them. Only the defect's own atoms, those with the most spin and the most strongly coupled are given, and none that lies nearly as close to the defect's image in the next cell. The values are for one frozen structure, whose spin can be gathered on fewer atoms than ESR finds. A real centre that hops or tunnels between like distortions shows their average, and one on another of the host's sites may differ.", "approximate_point_group": "C1", "shells": [{"nucleus": "¹⁹F", "count": 1, "role": "the defect's own", "place_Å": "0.12 -0.08 -0.78", "from_the_nearest_atom_with_the_most_spin_Å": 3.28, "neighbours": "3 Hf at 2.12 to 2.30 Å, 1 F at 2.24 Å and 2 O at 2.32 to 2.43 Å", "spin_on_each_atom": {"HSE06": 0.019, "DD-PBE0": 0.019, "r²SCAN": 0.018, "PBEsol": 0.017}, "spin_in_its_sphere_in_HSE06": {"s": 0.001, "p": 0.003}, "isotropic_a_MHz": {"HSE06": 71.5, "DD-PBE0": 71.7, "r²SCAN": 68.4, "PBEsol": 59.2}, "core's_part_of_a_in_HSE06_MHz": -3.93, "axial_b_MHz": {"HSE06": 11.4, "DD-PBE0": 11.3, "r²SCAN": 10.9, "PBEsol": 10.3}, "principal_values_in_HSE06_MHz": [94.4, 60.7, 59.5], "axis_of_b_in_HSE06": "0.63 0.77 0.06"}, {"nucleus": "¹⁹F", "count": 1, "role": "the defect's own", "place_Å": "0.35 1.14 1.09", "from_the_nearest_atom_with_the_most_spin_Å": 5.13, "neighbours": "3 Hf at 2.19 to 2.35 Å, 1 F at 2.24 Å and 3 O at 2.40 to 2.47 Å", "spin_on_each_atom": {"HSE06": 0.001, "DD-PBE0": 0.001, "r²SCAN": 0.001, "PBEsol": 0.001}, "isotropic_a_MHz": {"HSE06": -0.55, "DD-PBE0": -0.36, "r²SCAN": -0.69, "PBEsol": -0.63}, "core's_part_of_a_in_HSE06_MHz": 0.06, "axial_b_MHz": {"HSE06": -0.75, "DD-PBE0": -0.73, "r²SCAN": -0.61, "PBEsol": -0.58}, "principal_values_in_HSE06_MHz": [-2.04, 0.52, -0.12], "axis_of_b_in_HSE06": "0.81 -0.35 0.47"}, {"nucleus": "¹⁷⁷Hf", "count": 1, "place_Å": "1.04 -0.94 0.92", "from_the_nearest_atom_with_the_most_spin_Å": 3.44, "neighbours": "5 O at 2.10 to 2.21 Å and 2 F at 2.12 to 2.20 Å", "spin_on_each_atom": {"HSE06": 0.177, "DD-PBE0": 0.171, "r²SCAN": 0.174, "PBEsol": 0.127}, "spin_in_its_sphere_in_HSE06": {"s": 0.002, "p": 0.003, "d": 0.14}, "isotropic_a_MHz": {"HSE06": 46.6, "DD-PBE0": 45.4, "r²SCAN": 45.0, "PBEsol": 32.4}, "axial_b_MHz": {"HSE06": -4.62, "DD-PBE0": -4.59, "r²SCAN": -3.84, "PBEsol": -3.71}, "principal_values_in_HSE06_MHz": [55.5, 46.9, 37.3]}, {"nucleus": "¹⁷⁷Hf", "count": 1, "place_Å": "-1.61 -3.16 0.76", "from_the_nearest_atom_with_the_most_spin_Å": 3.19, "neighbours": "6 O at 2.09 to 2.26 Å", "spin_on_each_atom": {"HSE06": 0.185, "DD-PBE0": 0.186, "r²SCAN": 0.177, "PBEsol": 0.184}, "spin_in_its_sphere_in_HSE06": {"p": 0.002, "d": 0.137}, "isotropic_a_MHz": {"HSE06": -32.0, "DD-PBE0": -29.4, "r²SCAN": -35.0}, "axial_b_MHz": {"HSE06": 6.62, "DD-PBE0": 6.76, "r²SCAN": 5.78, "PBEsol": 6.55}, "principal_values_in_HSE06_MHz": [-39.5, -37.7, -18.7], "axis_of_b_in_HSE06": "-0.05 0.25 0.97"}, {"nucleus": "¹⁷⁷Hf", "count": 1, "place_Å": "-1.85 -0.93 -1.62", "from_the_nearest_atom_with_the_most_spin_Å": 3.31, "neighbours": "6 O at 2.13 to 2.23 Å and 1 F at 2.30 Å", "spin_on_each_atom": {"HSE06": 0.061, "DD-PBE0": 0.065, "r²SCAN": 0.061, "PBEsol": 0.088}, "spin_in_its_sphere_in_HSE06": {"d": 0.046}, "isotropic_a_MHz": {"HSE06": -29.1, "DD-PBE0": -27.1, "r²SCAN": -35.1, "PBEsol": -13.9}, "axial_b_MHz": {"HSE06": 2.34, "DD-PBE0": 2.46, "r²SCAN": 2.09, "PBEsol": 2.75}, "principal_values_in_HSE06_MHz": [-33.4, -29.4, -24.4]}, {"nucleus": "¹⁷O", "count": 1, "place_Å": "-1.06 -4.35 -2.56", "from_the_nearest_atom_with_the_most_spin_Å": 2.18, "neighbours": "3 Hf at 2.02 to 2.18 Å", "spin_on_each_atom": {"HSE06": 0.051, "DD-PBE0": 0.051, "r²SCAN": 0.05, "PBEsol": 0.047}, "spin_in_its_sphere_in_HSE06": {"s": 0.001, "p": 0.014}, "isotropic_a_MHz": {"HSE06": -13.2, "DD-PBE0": -13.1, "r²SCAN": -15.7, "PBEsol": -10.8}, "core's_part_of_a_in_HSE06_MHz": 2.3, "axial_b_MHz": {"HSE06": -3.42, "DD-PBE0": -3.42, "r²SCAN": -3.5, "PBEsol": -3.05}, "principal_values_in_HSE06_MHz": [-20.1, -9.85, -9.79], "axis_of_b_in_HSE06": "-0.49 0.55 0.68", "quadrupole_coupling_eQVzz/h_MHz": {"HSE06": 1.94, "DD-PBE0": 1.89, "r²SCAN": 1.76, "PBEsol": 1.58}, "η_in_HSE06": 0.42}, {"nucleus": "¹⁷⁷Hf", "count": 1, "role": "the one with the most spin in HSE06", "place_Å": "0.54 -3.23 -1.59", "neighbours": "6 O at 2.07 to 2.42 Å", "spin_on_each_atom": {"HSE06": 0.203, "DD-PBE0": 0.201, "r²SCAN": 0.198, "PBEsol": 0.182}, "spin_in_its_sphere_in_HSE06": {"s": 0.001, "p": 0.002, "d": 0.158}, "isotropic_a_MHz": {"HSE06": -4.0, "DD-PBE0": -2.79, "r²SCAN": -5.54}, "axial_b_MHz": {"HSE06": 4.26, "DD-PBE0": 4.41, "r²SCAN": 3.59, "PBEsol": 4.52}, "principal_values_in_HSE06_MHz": [-10.5, -6.01, 4.51], "axis_of_b_in_HSE06": "0.97 -0.06 -0.25"}, {"nucleus": "¹⁷⁷Hf", "count": 1, "place_Å": "-4.25 -0.89 0.85", "from_the_nearest_atom_with_the_most_spin_Å": 5.87, "neighbours": "7 O at 2.03 to 2.27 Å", "spin_on_each_atom": {"HSE06": 0.003, "DD-PBE0": 0.003, "r²SCAN": 0.004, "PBEsol": 0.004}, "spin_in_its_sphere_in_HSE06": {"d": 0.003}, "isotropic_a_MHz": {"HSE06": 8.98, "DD-PBE0": 9.18, "r²SCAN": 8.93, "PBEsol": 10.3}, "axial_b_MHz": {"HSE06": 0.33, "DD-PBE0": 0.34, "r²SCAN": 0.3, "PBEsol": 0.36}, "principal_values_in_HSE06_MHz": [9.64, 8.83, 8.46], "axis_of_b_in_HSE06": "-0.37 0.86 0.34"}], "agreement_between_methods": {"about": "Each is against HSE06. The overlap is 1 − Σ|s − s′|/Σ(|s| + |s′|) over all atoms, and is 1 where their spins are the same. The counts and the mean are over the shells above that have a principal value of 5 MHz or more in HSE06, and the mean is of the changes' sizes, in the principal value whose axis lies nearest to that of HSE06's largest. DD-PBE0 has nearly HSE06's share of exact exchange in this host, so their agreement is little test.", "DD-PBE0": {"overlap_of_the_atoms'_spins": 0.99, "shells_with_the_same_sign_of_a": "7 of 7", "same_strongest_shell": true, "mean_change_in_the_largest_principal_value_percent": 4}, "r²SCAN": {"overlap_of_the_atoms'_spins": 0.98, "shells_with_the_same_sign_of_a": "7 of 7", "same_strongest_shell": true, "mean_change_in_the_largest_principal_value_percent": 7}, "PBEsol": {"overlap_of_the_atoms'_spins": 0.9, "shells_with_the_same_sign_of_a": "6 of 7", "same_strongest_shell": true, "mean_change_in_the_largest_principal_value_percent": 35}}, "host_crystal": {"space_group": "Pca2_1", "primitive_cell_Å": ["0.0000 5.0301 0.0000", "0.0000 0.0000 5.0588", "5.2461 0.0000 0.0000"], "supercell_matrix": [[-2, 1, -1], [1, -2, -1], [-1, -2, 1]], "nearest_image_Å": 12.4}, "run_times": ["a rough start in PBEsol or PBEsol+U, an HSE06 relaxation, and the couplings in HSE06 and then in the three other methods, in VASP (144 atoms): 5,550 s on 16 vCPUs (AMD EPYC)."]}